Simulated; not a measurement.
{"formula": "Ti3Co2Pd2As4", "space_group": "Pm", "property": "Bader charges", "method": {"name": "r²SCAN, with Bader's analysis of the density", "program": "our DFT code", "known_error": "In our tests on over 100 crystals, our DFT code's and VASP's mean charges of an element differed by 0.01 e in the median, and by about 0.3 e at most, in perchlorates, where our DFT code's match a calculation with all the electrons."}, "notes": ["Sites are numbered by element in the order of the structure's list, and are given only where an element's atoms differ by 0.05 e or more.", "A Bader charge is not an oxidation state: in a salt it's usually smaller, and in an alloy it also counts how the atoms share the space.", "Our own script averages the atoms' charges, and gives any maximum of the density on a bond between two like atoms of a non-metal or metalloid to those atoms.", "Electrons between the atoms, as in an electride, count as an atom's unless the density has a maximum there.", "The remaining notes are on the crystal's structure and ground state.", "r²SCAN puts the magnetic metals Cr, Fe and Co too low in energy beside many of their compounds, so one that has been made can seem unstable, most of all where that element is among its competing phases.", "r²SCAN can give a metal moments that are too large, or that the real one lacks, and can choose the wrong order."], "caution": "The crystal's structure or ground state is in some doubt; see the notes after the results.", "structure": {"cell": {"a": 6.287, "b": 3.773, "c": 7.191, "beta": 91.36}, "sites": [["Ti", "1a", 0, 0, 0], ["Ti", "1a", 0.4928, 0, 0.8713], ["Ti", "1b", 0.5562, 0.5, 0.4798], ["Co", "1a", 0.4028, 0, 0.2316], ["Co", "1b", 0.6527, 0.5, 0.1202], ["Pd", "1a", 0.8827, 0, 0.6108], ["Pd", "1b", 0.1869, 0.5, 0.746], ["As", "1a", 0.2815, 0, 0.5336], ["As", "1a", 0.7726, 0, 0.2846], ["As", "1b", 0.2736, 0.5, 0.0926], ["As", "1b", 0.7704, 0.5, 0.8169]], "relaxed_in": "r²SCAN", "starting_structure": "a calculated one from the Open Quantum Materials Database"}, "values": {"mean_charges_e": {"Ti": 1.46, "Co": -0.16, "Pd": -0.48, "As": -0.78}, "charges_of_unlike_sites_e": {"Pd1": -0.39, "Pd2": -0.56, "As1": -0.69, "As2": -0.66, "As3": -0.75, "As4": -1.0}, "mean_basin_volumes_Å3": {"Ti": 10.3, "Co": 12.2, "Pd": 17.9, "As": 19.8}}, "ground_state": {"method": "r²SCAN", "program": "our DFT code", "energy_above_hull_meV_per_atom": 82, "magnetic_order": "ferromagnetic", "kind_of_order_is_decided_in_this_method": false}, "notes_on_the_results": {"notes": ["The remaining notes are on the crystal's structure and ground state.", "The magnetic order is undecided, since the lowest states are too close to rank with confidence."]}, "run_times": {"this_property": ["Our DFT code, r²SCAN single point with Bader charges (11 atoms, 512 k-points, spin-polarised): 1.9 min on 16 vCPUs (AMD EPYC)."]}}